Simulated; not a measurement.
{"formula": "Cu2HfSeS2", "space_group": "C2/m", "property": "relaxed structure and formation energy", "method": {"name": "r²SCAN", "program": "dft", "known_error": "On compounds other than oxides and halides in our tests, it missed measured formation enthalpies by 0.06 eV per atom and volumes by 1.6% on average. Its competing phases and elements may have used any of our builds. Put on one zero, their energies agreed within 0.13 meV per atom in nine of ten, but about one magnetic run in fifty ended in another state."}, "notes": ["A learned potential took the relaxation's first steps, and DFT finished it. No distortion of lower symmetry was looked for, except any that an order of spins or orbitals brings, so the crystal may be unstable against one.", "The values with spin–orbit coupling rest on a further run, with no atom moved. All the others leave it out.", "The hull is built from a list of measured and predicted phases of these elements, in the same method. Most of those were relaxed by a learned potential and then loosely by DFT, which in a few left the potential's cell as it was.", "In our tests the cohesive energies of 22 transition metals missed by 0.4 eV per atom on average, and a compound carries its elements' errors in proportion.", "A label such as Cu1 counts that element's sites, in the structure's order.", "Our list of phases has no other structure of this formula, so none was compared.", "r²SCAN puts Cu's and Ag's filled d levels too high, so such a compound's gap is typically 0.6 to 1.1 eV too narrow, and can close."], "caution": "Some of these results are doubtful; see the notes after them.", "values": {"formation_energy_eV_per_atom": -0.958, "energy_above_hull_meV_per_atom": 24, "cohesive_energy_eV_per_atom": 4.72, "band_gap_eV": 0.51, "gap_is_direct": false, "least_direct_gap_eV": 0.63, "density_g_per_cm3": 6.51, "volume_Å3_per_atom": 19.06, "magnetic_order": "none", "formation_energy_with_spin_orbit_eV_per_atom": -0.955, "band_gap_with_spin_orbit_eV": 0.51, "least_direct_gap_with_spin_orbit_eV": 0.63, "dimensions_of_bonding": 3, "is_polar": false, "nearest_neighbours_Å": {"Cu–S": 2.25, "Cu–Se": 2.36, "Hf–S": 2.5}, "neighbours": {"Cu1": "2 S at 2.32 and 2.37 Å, 2 Se at 2.39 Å, 1 Cu at 2.56 Å and 2 Hf at 2.93 Å [CuS₂Se₂ tetrahedron, angles 104 to 114°]", "Cu2": "3 S (1 at 2.25 and 2 at 2.63 Å), 1 Se at 2.36 Å, 2 Cu at 2.50 Å and 1 Hf at 2.85 Å [CuS₃Se tetrahedron, uneven bonds, angles 91 to 124°]", "Hf": "5 S (2 at 2.50, 2 at 2.71 and 1 at 2.72 Å), 1 Se at 2.58 Å, 3 Cu (1 at 2.85 and 2 at 2.93 Å) and 2 Hf at 3.76 Å [HfS₅Se octahedron, angles 78 to 100°]", "Se": "3 Cu (1 at 2.36 and 2 at 2.39 Å) and 1 Hf at 2.58 Å", "S1": "2 Cu at 2.32 and 2.37 Å and 2 Hf at 2.50 Å", "S2": "3 Cu (1 at 2.25 and 2 at 2.63 Å) and 3 Hf (2 at 2.71 and 1 at 2.72 Å)"}, "lowest_mixture_of_other_formulas": [{"formula": "HfS2", "space_group": "P-3m1", "share_of_atoms": 0.5, "formation_energy_eV_per_atom": -1.804, "structure_is_from": "the Materials Project"}, {"formula": "Cu3Se2", "space_group": "P-42_1m", "share_of_atoms": 0.417, "formation_energy_eV_per_atom": -0.191, "structure_is_from": "the Materials Project"}, {"formula": "Cu", "share_of_atoms": 0.083}], "energy_above_that_mixture_meV_per_atom": 24}, "structure": {"cell": {"a": 18.426, "b": 3.763, "c": 6.621, "beta": 94.85}, "sites": [["Cu", "4i", 0.0403, 0, 0.1673], ["Cu", "4i", 0.2936, 0, 0.5368], ["Hf", "4i", 0.3493, 0, 0.951], ["Se", "4i", 0.4201, 0, 0.6309], ["S", "4i", 0.0885, 0, 0.8545], ["S", "4i", 0.2437, 0, 0.215]], "relaxed_in": "r²SCAN", "before_relaxation": {"source": "a calculated one from the Open Quantum Materials Database", "space_group": "C2/m", "cell": {"a": 18.457, "b": 3.768, "c": 6.663, "beta": 94.98}, "sites": [["Cu", "4i", 0.0408, 0, 0.1651], ["Cu", "4i", 0.2954, 0, 0.5303], ["Hf", "4i", 0.3491, 0, 0.9479], ["Se", "4i", 0.4214, 0, 0.6292], ["S", "4i", 0.0894, 0, 0.8533], ["S", "4i", 0.2437, 0, 0.2122]]}}, "notes_on_the_results": {"notes": ["With a gap as narrow as this crystal's, r²SCAN can put the wrong valley lowest, as it does in Ge.", "Through its 2 Se and 2 S, Cu1 shares edges with 1 Cu and 2 Hf, and corners with 4 Cu (Cu–Se–Cu 104 to 113°) and 2 Hf. Through its 1 Se and 3 S, Cu2 shares a face with 1 Hf, edges with 2 Cu, and corners with 4 Cu (Cu–S/Se–Cu 91 to 113°) and 7 Hf. Through its 1 Se and 5 S, Hf shares a face with 1 Cu, edges with 2 Cu and 4 Hf, and corners with 9 Cu.", "The formation energy is relative to fcc Cu, hcp Hf, trigonal Se and orthorhombic S₈.", "No moments survive from a start with parallel spins.", "The band gap is indirect, from the zone-boundary point k = (1, 0, 0) to the zone-boundary point k = (0, 0, 0.5). The least direct gap lies at the zone-boundary point k = (0, 0, 0.5). Here k is in the reciprocal axes of the conventional cell."]}, "run_times": {"relaxation_and_ground_state": ["The learned potential PET-MAD, first guess at the structure, which DFT may not use (12 atoms): 11 s on 4 vCPUs (AMD EPYC).", "r²SCAN single point, 3 runs (12 atoms): from 11 s (60 k-points) to 22 s (160 k-points) on 4 vCPUs (AMD EPYC), summing to 48 s.", "r²SCAN relaxation (12 atoms, 96 k-points, 6 steps): 14 s on 16 vCPUs (AMD EPYC).", "r²SCAN single point with band energies (12 atoms, 135 k-points, bands at 180 k-points): 14 s on 16 vCPUs (AMD EPYC).", "r²SCAN single point with band energies (12 atoms, 135 k-points, bands at 21 k-points): 19 s on 4 vCPUs (AMD EPYC).", "r²SCAN+SOC single point with band energies (12 atoms, 60 k-points, bands at 10 k-points): 14 s on 16 vCPUs (AMD EPYC).", "Together these used 16 vCPU-minutes."]}}